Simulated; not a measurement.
{"formula": "C10H10Cl6OZr", "space_group": "P-1", "property": "electric field gradients and quadrupole couplings", "method": {"name": "r²SCAN+rVV10", "program": "dft", "known_error": "In our tests on 74 crystals, 83 quadrupole couplings of various elements lay typically 10% from the measured ones, and within 25% four times in five, though small ones can be far off."}, "notes": ["The gradients are for atoms at rest. Vzz is the tensor's principal value of largest size. A coupling is the size of eQVzz/h, for the isotope's tabulated quadrupole moment Q (Stone, IAEA, INDC(NDS)-0833, 2021). A site's number counts its element's sites in the structure's order.", "Our tests had no ²H. Where water or a CH₃, NH₃ or NH₄ group turns, a measured coupling is an average, and can be far smaller.", "The remaining notes are on the crystal's structure and ground state.", "In a crystal of molecules, the gap in r²SCAN+rVV10 was typically 35 to 45% narrower than by G₀W₀ in our tests."], "structure": {"cell": {"a": 9.188, "b": 9.608, "c": 9.963, "alpha": 65.28, "beta": 74.63, "gamma": 85.19}, "sites": [["Zr", "2i", 0.1698, 0.1587, 0.4218], ["H", "2i", 0.0422, 0.1658, 0.8322], ["H", "2i", 0.105, 0.1791, 0.0557], ["H", "2i", 0.1819, 0.7053, 0.2509], ["H", "2i", 0.1646, 0.4686, 0.7366], ["H", "2i", 0.2701, 0.6375, 0.6145], ["H", "2i", 0.3147, 0.4184, 0.9132], ["H", "2i", 0.352, 0.5684, 0.1143], ["H", "2i", 0.4174, 0.5907, 0.7921], ["H", "2i", 0.3957, 0.9176, 0.1987], ["H", "2i", 0.4946, 0.9087, 0.3365], ["C", "2i", 0.0061, 0.2328, 0.018], ["C", "2i", 0.0294, 0.774, 0.1054], ["C", "2i", 0.0803, 0.6641, 0.7763], ["C", "2i", 0.0899, 0.6867, 0.9068], ["C", "2i", 0.1574, 0.7009, 0.1522], ["C", "2i", 0.2086, 0.5726, 0.7334], ["C", "2i", 0.2196, 0.6153, 0.9513], ["C", "2i", 0.2535, 0.6224, 0.0761], ["C", "2i", 0.3029, 0.541, 0.8486], ["C", "2i", 0.4896, 0.8709, 0.2492], ["O", "2i", 0.0215, 0.2875, 0.2932], ["Cl", "2i", 0.0815, 0.9386, 0.3635], ["Cl", "2i", 0.204, 0.3537, 0.4982], ["Cl", "2i", 0.302, 0.964, 0.5859], ["Cl", "2i", 0.3418, 0.0629, 0.8989], ["Cl", "2i", 0.3722, 0.2257, 0.1959], ["Cl", "2i", 0.4675, 0.6677, 0.3356]], "relaxed_in": "r²SCAN+rVV10", "starting_structure": "a measured one from the Crystallography Open Database"}, "values": {"sites": {"Zr": {"Vzz_1e21_V_per_m2": -7.4, "asymmetry": 0.49, "isotope": "91Zr", "quadrupole_coupling_size_MHz": 31.5, "highest_NQR_line_MHz": 9.05}, "H1": {"Vzz_1e21_V_per_m2": 2.85, "asymmetry": 0.06, "isotope": "2H", "quadrupole_coupling_size_MHz": 0.197, "highest_NQR_line_MHz": 0.15}, "H2": {"Vzz_1e21_V_per_m2": 2.85, "asymmetry": 0.05, "isotope": "2H", "quadrupole_coupling_size_MHz": 0.197, "highest_NQR_line_MHz": 0.15}, "H3": {"Vzz_1e21_V_per_m2": 2.83, "asymmetry": 0.04, "isotope": "2H", "quadrupole_coupling_size_MHz": 0.195, "highest_NQR_line_MHz": 0.148}, "H4": {"Vzz_1e21_V_per_m2": 2.71, "asymmetry": 0.03, "isotope": "2H", "quadrupole_coupling_size_MHz": 0.187, "highest_NQR_line_MHz": 0.142}, "H5": {"Vzz_1e21_V_per_m2": 2.7, "asymmetry": 0.04, "isotope": "2H", "quadrupole_coupling_size_MHz": 0.187, "highest_NQR_line_MHz": 0.142}, "H6": {"Vzz_1e21_V_per_m2": 2.72, "asymmetry": 0.02, "isotope": "2H", "quadrupole_coupling_size_MHz": 0.188, "highest_NQR_line_MHz": 0.142}, "H7": {"Vzz_1e21_V_per_m2": 2.88, "asymmetry": 0.06, "isotope": "2H", "quadrupole_coupling_size_MHz": 0.199, "highest_NQR_line_MHz": 0.152}, "H8": {"Vzz_1e21_V_per_m2": 2.72, "asymmetry": 0.03, "isotope": "2H", "quadrupole_coupling_size_MHz": 0.188, "highest_NQR_line_MHz": 0.142}, "H9": {"Vzz_1e21_V_per_m2": 2.74, "asymmetry": 0.04, "isotope": "2H", "quadrupole_coupling_size_MHz": 0.189, "highest_NQR_line_MHz": 0.144}, "H10": {"Vzz_1e21_V_per_m2": 2.68, "asymmetry": 0.04, "isotope": "2H", "quadrupole_coupling_size_MHz": 0.185, "highest_NQR_line_MHz": 0.141}, "C1": {"Vzz_1e21_V_per_m2": 3.48, "asymmetry": 0.17}, "C2": {"Vzz_1e21_V_per_m2": 3.11, "asymmetry": 0.09}, "C3": {"Vzz_1e21_V_per_m2": 5.47, "asymmetry": 0.62}, "C4": {"Vzz_1e21_V_per_m2": 2.17, "asymmetry": 0.49}, "C5": {"Vzz_1e21_V_per_m2": 4.07, "asymmetry": 0.04}, "C6": {"Vzz_1e21_V_per_m2": 0.92, "asymmetry": 0.36}, "C7": {"Vzz_1e21_V_per_m2": 3.94, "asymmetry": 0.23}, "C8": {"Vzz_1e21_V_per_m2": 2.84, "asymmetry": 0.05}, "C9": {"Vzz_1e21_V_per_m2": 1.03, "asymmetry": 0.64}, "C10": {"Vzz_1e21_V_per_m2": -4.9, "asymmetry": 0.75}, "O": {"Vzz_1e21_V_per_m2": -13.3, "asymmetry": 0.6, "isotope": "17O", "quadrupole_coupling_size_MHz": 8.22, "highest_NQR_line_MHz": 2.32}, "Cl1": {"Vzz_1e21_V_per_m2": -7.53, "asymmetry": 0.36, "Vzz_axis": "at 90° to its shortest bond (to Zr)", "isotope": "35Cl", "quadrupole_coupling_size_MHz": 14.9, "highest_NQR_line_MHz": 7.6}, "Cl2": {"Vzz_1e21_V_per_m2": 4.57, "asymmetry": 0.51, "Vzz_axis": "towards a neighbouring Zr", "isotope": "35Cl", "quadrupole_coupling_size_MHz": 9.04, "highest_NQR_line_MHz": 4.71}, "Cl3": {"Vzz_1e21_V_per_m2": 4.56, "asymmetry": 0.1, "Vzz_axis": "towards a neighbouring Zr", "isotope": "35Cl", "quadrupole_coupling_size_MHz": 9.01, "highest_NQR_line_MHz": 4.51}, "Cl4": {"Vzz_1e21_V_per_m2": 36.4, "asymmetry": 0.07, "Vzz_axis": "towards a neighbouring C", "isotope": "35Cl", "quadrupole_coupling_size_MHz": 71.9, "highest_NQR_line_MHz": 36.0}, "Cl5": {"Vzz_1e21_V_per_m2": 5.16, "asymmetry": 0.35, "Vzz_axis": "towards a neighbouring Zr", "isotope": "35Cl", "quadrupole_coupling_size_MHz": 10.2, "highest_NQR_line_MHz": 5.19}, "Cl6": {"Vzz_1e21_V_per_m2": 36.1, "asymmetry": 0.09, "Vzz_axis": "towards a neighbouring C", "isotope": "35Cl", "quadrupole_coupling_size_MHz": 71.3, "highest_NQR_line_MHz": 35.7}}}, "ground_state": {"method": "r²SCAN+rVV10", "program": "dft", "energy_above_hull_meV_per_atom": 117, "magnetic_order": "none"}, "notes_on_the_results": {"notes": ["By Löwdin's projections, Cl1's p orbital along the axis of Vzz holds 1.91 electrons, and the two across it 1.79 each on average; Cl4's p orbital along the axis of Vzz holds 1.27 electrons, and the two across it 1.95 each on average; Cl6's p orbital along the axis of Vzz holds 1.27 electrons, and the two across it 1.95 each on average. These counts move charge from anions to cations, so they compare only between sites with like neighbours, and to about 0.03 electron. In our tests such counts followed large changes of a gradient, but not always those of about 10%."]}, "run_times": {"this_property": ["r²SCAN+rVV10 single point with electric field gradients (56 atoms, 60 k-points): 40 s on 16 vCPUs (Intel Xeon).", "r²SCAN+rVV10 single point (56 atoms, 60 k-points): 61 s on 16 vCPUs (Intel Xeon).", "Together these used 27 vCPU-minutes."]}}